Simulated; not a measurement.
{"formula": "MnPd9Ga2", "space_group": "P4/mmm", "property": "electric field gradients and quadrupole couplings", "method": {"name": "r²SCAN", "program": "our DFT code", "known_error": "In our tests on 74 crystals, none a known magnet or with a U, 83 quadrupole couplings lay typically 10% from the measured ones, but small ones can be far off, and in four salts with nearly degenerate d orbitals Fe's Mössbauer splittings were mostly 1.6 to 3 times too large."}, "notes": ["The gradients are for atoms at rest. Vzz is the tensor's principal value of largest size. A coupling is the size of eQVzz/h, for the isotope's tabulated quadrupole moment Q (Stone, IAEA, INDC(NDS)-0833, 2021). A site's number counts its element's sites in the structure's order.", "The gradients are those of the magnetic state, whose order, uneven filling of the orbitals or slight distortion can give a site a gradient or an asymmetry that the structure's symmetry forbids. Where it makes a site's atoms differ, the largest is given. An NQR line leaves out the hyperfine field of that order, which would split it.", "The remaining notes are on the crystal's structure and ground state.", "r²SCAN can give a metal moments that are too large, or that the real one lacks, and can choose the wrong order."], "caution": "Some of these results are doubtful; see the notes after them.", "structure": {"cell": {"a": 3.924, "c": 11.457}, "sites": [["Mn", "1a", 0, 0, 0], ["Pd", "1c", 0.5, 0.5, 0], ["Pd", "2e", 0, 0.5, 0.5], ["Pd", "2h", 0.5, 0.5, 0.3335], ["Pd", "4i", 0, 0.5, 0.1686], ["Ga", "2g", 0, 0, 0.3354]], "relaxed_in": "r²SCAN", "starting_structure": "a calculated one from the Alexandria database"}, "values": {"sites": {"Mn": {"Vzz_1e21_V_per_m2": 0.22, "asymmetry": 0.0, "isotope": "55Mn", "quadrupole_coupling_size_MHz": 1.72, "highest_NQR_line_MHz": 0.515}, "Pd1": {"Vzz_1e21_V_per_m2": -2.32, "asymmetry": 0.0, "isotope": "105Pd", "quadrupole_coupling_size_MHz": 37.0, "highest_NQR_line_MHz": 11.1}, "Pd2": {"Vzz_1e21_V_per_m2": -5.38, "asymmetry": 0.23, "isotope": "105Pd", "quadrupole_coupling_size_MHz": 85.8, "highest_NQR_line_MHz": 25.5}, "Pd3": {"Vzz_1e21_V_per_m2": -3.24, "asymmetry": 0.0, "isotope": "105Pd", "quadrupole_coupling_size_MHz": 51.6, "highest_NQR_line_MHz": 15.5}, "Pd4": {"Vzz_1e21_V_per_m2": -3.5, "asymmetry": 0.43, "isotope": "105Pd", "quadrupole_coupling_size_MHz": 55.9, "highest_NQR_line_MHz": 16.2}, "Ga": {"Vzz_1e21_V_per_m2": -0.24, "asymmetry": 0.0, "Vzz_axis": "along c", "isotope": "69Ga", "quadrupole_coupling_size_MHz": 1.01, "highest_NQR_line_MHz": 0.503}}}, "ground_state": {"method": "r²SCAN", "program": "our DFT code", "energy_above_hull_meV_per_atom": 40, "magnetic_order": "antiferromagnetic", "kind_of_order_is_decided_in_this_method": false}, "notes_on_the_results": {"notes": ["At Ga, a coarser mesh of k-points changes the gradient by 13%.", "By Löwdin's projections, Ga's p orbital along the axis of Vzz holds 0.71 electrons, and the two across it 0.69 each on average. These counts move charge from anions to cations, so they compare only between sites with like neighbours, and to about 0.03 electron. In our tests an imbalance of under 0.2 electron followed the gradient poorly.", "The gradient at Pd1, Pd2, Pd3 and Pd4 is what is left of large parts that cancel. In our repeats of gradients over 0.3 × 10²¹ V/m² that passed our other checks, our DFT code's and VASP's sizes differed by over a quarter at 3 of 36 sites of Pd and 12 of 55 of Pt.", "At Mn, Pd1, Pd2, Pd3 and Pd4, a coarser mesh of k-points may change the gradient by up to a quarter, or by 0.04 × 10²¹ V/m² where it is small.", "The remaining notes are on the crystal's structure and ground state.", "The magnetic order is undecided, since the lowest states are too close to rank with confidence."]}, "run_times": {"this_property": ["Our DFT code, r²SCAN single point with electric field gradients, 2 runs (24 atoms, spin-polarised): 51 s (324 k-points) and 78 s (512 k-points) on 16 vCPUs (AMD EPYC).", "Our DFT code, r²SCAN single point (24 atoms, 324 k-points, spin-polarised): 52 s on 16 vCPUs (AMD EPYC).", "Together these used 48 vCPU-minutes."]}}